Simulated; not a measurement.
{"formula": "Sr2BiCuO6", "space_group": "C2/m", "property": "refractive index and optical absorption", "method": {"name": "r²SCAN by independent particles, moved to HSE06's gap, without excitons, local fields, phonons or spin–orbit coupling", "program": "dft"}, "notes": ["If p, d or f levels of Bi form a band edge, spin–orbit coupling mixes them, which can brighten a weak or forbidden transition, though not one that parity forbids, and can shrink the spread between polarisations.", "The onsets share the error of HSE06's gap. In our one test on a compound with trivalent Cu, Ag or Au, the mixed-valent AgO, HSE06's gap was a few tenths of an eV narrower than the measured one, though it often overstates other metals' gaps between d levels.", "Coordinates of k are in the reciprocal axes of the conventional cell.", "The remaining notes are on the crystal's structure and ground state.", "In our tests on oxides and fluorides of Cu or Ag that is beyond divalent, the gap in r²SCAN was typically 45 to 65% narrower than HSE06's, which may itself be too wide."], "caution": "Some of these results are doubtful; see the notes after them.", "values": {"refractive_index_at_long_wavelengths": 2.3, "electronic_permittivity": 5.28, "refractive_index_at_589_nm": 2.55, "refractive_index_at_589_nm_by_polarisation": {"at 7° from a": 2.16, "along b": 2.72, "nearly perpendicular to the ab plane": 2.74}, "birefringence_at_long_wavelengths": 0.37, "birefringence_at_589_nm": 0.579, "abbe_number": null, "onset_of_direct_absorption_at_1_per_μm_eV": 2.59, "onset_above_band_gap_eV": 0.53, "onset_of_direct_absorption_at_10_per_μm_eV": 2.82, "direct_absorption_at_589_nm_per_μm": 0, "efficiency_of_an_ideal_solar_cell_0.5_μm_thick_by_direct_absorption_percent": 8.7}, "structure": {"cell": {"a": 11.239, "b": 5.442, "c": 5.128, "beta": 115.25}, "sites": [["Sr", "4i", 0.2577, 0, 0.7921], ["Bi", "2a", 0, 0, 0], ["Cu", "2d", 0, 0.5, 0.5], ["O", "4i", 0.1963, 0, 0.2717], ["O", "8j", 0.0665, 0.2679, 0.7847]], "relaxed_in": "r²SCAN", "starting_structure": "a calculated one from the Alexandria database"}, "ground_state": {"method": "r²SCAN", "program": "dft", "energy_above_hull_meV_per_atom": 60, "magnetic_order": "none"}, "notes_on_the_results": {"notes": ["The shift to HSE06's gap, of 1.06 eV, is probably set by d or f levels. It would then be false for the other transitions, and this spectrum far from the real one.", "Every transition is moved up by 1.06 eV, which makes the least direct gap 2.48 eV, as in HSE06. The band gap in HSE06 is 2.06 eV, and without phonons nothing is absorbed between the two.", "The transition across r²SCAN's least direct gap, at the zone-boundary point k = (0.5, 0.5, −0.5), is forbidden or nearly so: its Kane energy 2|p|²/m is under 0.01 eV. No transition at that point up to 3.0 eV higher has a mean Kane energy of 1 eV.", "Some polarisation reaches 1 per μm at 2.57 eV, and at 2.71 eV all of them do, a spread of 0.14 eV. The first polarisation lies along b and the last at 12° from a, 90° apart.", "Up to 9 eV, the mean ε₂, smoothed, has peaks of 8.4 at 3.4 eV, 4.2 at 5.0 eV and 4.0 at 8.1 eV.", "The mean index rises by 0.3858 from 656 to 486 nm, for an Abbe number of 4.0, which doesn't count, since the crystal absorbs at or near those wavelengths.", "Sunlight (AM1.5G) offers 13.3 mA/cm² above the band gap of 2.06 eV, of which a film 500 nm thick on a mirror, with no reflection at its front, absorbs 5.5 by direct transitions. With only the radiative loss of a perfect absorber with that gap, a film's efficiency would be 8.7%. With so indirect a gap a real film also absorbs with a phonon's help, as silicon does, and could be far more efficient.", "If this gap lies between the filled and the empty d levels of Cu, HSE06 may overstate it, since in pyrite it sets such levels over 1 eV farther apart than GW does (Zhang and Jiang, 2021, Front. Chem. 9, 747972). The onsets would then be too high, and the index too low.", "In hindsight, the test on AgO probably shows no error of HSE06's."], "on_the_method": {"known_error": "In our test on pyrite, in which so large a shift was set by d levels, this method put the edge of absorption over 1 eV too high."}}, "run_times": {"this_property": ["HSE06 single point with band energies (10 atoms, 135 k-points, bands at 7 k-points): 29 s on 16 vCPUs (AMD EPYC).", "r²SCAN single point with independent-particle optics, 2 runs (10 atoms, 216 k-points): 25 s (1 k-point for the optics, 24 empty bands) and 4.6 min (41 empty bands) on 4 vCPUs (AMD EPYC).", "Together these used 28 vCPU-minutes."]}}